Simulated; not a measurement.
{"material": "amorphous Zn₇₉In₁₃Mg₈ oxide", "nominal_atomic_percent": {"In": 6.3, "Mg": 3.87, "O": 51.57, "Zn": 38.26}, "how_its_cells_were_made": "The learned potential PET-MAD-S 1.6 cooled 6 melts of about 100 atoms (starting temperature 2200 to 2800 K) at 50 to 150 K/ps, with its pressure corrected to DFT's, to 45% of their starting temperature, and then to 300 K in a few ps. VASP, in r²SCAN+rVV10 without spin, then relaxed each glass's atoms and volume at 0 K. Springs kept the hot anions from pairing. So fast a quench leaves more disorder than a real glass has, and the composition may really crystallise or unmix.", "cell": "Number 4 of 6. One cell's values scatter about the glass's.", "atoms_in_the_cell": {"In": 6, "Mg": 4, "O": 51, "Zn": 38}, "structure": {"method": "A learned potential's quench, last relaxed in r²SCAN+rVV10 by our DFT code.", "cubic_cell_side_angstrom": 10.74, "positions_angstrom": {"In": [[2.93, 7.64, 8.7], [4.39, 5.47, 3.45], [10.19, 8.17, 4.18], [2.63, 8.24, 5.18], [0.71, 2.69, 7.07], [1.36, 4.6, 4.32]], "Mg": [[2.78, 0.39, 0.36], [5.17, 9.01, 10.63], [3.13, 0.16, 8.03], [9.75, 1.96, 4.05]], "O": [[1.84, 2.5, 4.78], [6.11, 5.98, 4.65], [6.79, 7.93, 7.01], [5.13, 3.34, 3.07], [1.04, 6.95, 5.02], [3.37, 4.85, 5.2], [4.51, 4.14, 10.27], [2.45, 10.28, 4.81], [1.72, 3.53, 10.6], [5.38, 10.6, 3.56], [2.25, 9.47, 9.03], [8.99, 6.58, 5.11], [9.34, 0.06, 8.75], [10.29, 5.47, 0.17], [4.43, 10.06, 6.9], [5.38, 5.65, 1.58], [0.95, 10.43, 0.29], [5.36, 5.1, 7.62], [3.64, 9.52, 1.07], [4.82, 7.4, 9.61], [8.65, 10.59, 0.96], [10.12, 3.89, 3.55], [0.22, 8.37, 2.21], [2.38, 6.95, 0.07], [6.39, 10.07, 9.48], [4.22, 7.7, 3.96], [8.13, 8.81, 3.67], [6.05, 1.82, 0.92], [2.78, 3.25, 7.48], [6.86, 2.33, 8.67], [7.27, 0.1, 6.25], [3.79, 1.16, 9.6], [10.11, 9.26, 5.97], [2.96, 1.57, 1.94], [8.58, 7.93, 10.73], [1.88, 5.88, 8.27], [1.33, 0.71, 7.53], [10.04, 1.53, 5.92], [6.15, 8.34, 1.42], [5.21, 2.02, 5.59], [7.22, 5.64, 9.75], [7.65, 3.5, 5.66], [10.15, 3.09, 8.67], [9.82, 7.02, 8.01], [7.9, 1.49, 3.49], [3.67, 7.31, 6.73], [8.38, 6.15, 2.14], [0.08, 0.46, 3.39], [2.46, 4.99, 2.57], [8.95, 2.94, 0.72], [0.21, 4.52, 6.12]], "Zn": [[6.35, 4.77, 6.1], [0.45, 6.25, 6.95], [9.06, 6.24, 9.52], [9.13, 0.05, 6.79], [1.84, 8.64, 0.85], [8.31, 9.67, 9.92], [7.58, 6.82, 3.76], [3.39, 5.19, 7.14], [6.15, 4.1, 9.16], [6.2, 6.75, 8.45], [4.44, 0.17, 5.23], [7.91, 1.54, 1.51], [5.36, 7.47, 5.72], [6.19, 9.77, 7.55], [2.52, 3.4, 1.6], [1.9, 1.03, 3.48], [5.72, 1.15, 9.85], [8.72, 7.79, 6.69], [6.96, 6.6, 0.78], [7.85, 9.06, 1.76], [6.56, 2.71, 4.17], [0.53, 10.46, 9.09], [3.54, 2.9, 5.64], [4.85, 1.38, 2.46], [10.55, 3.32, 10.51], [3.19, 3.02, 9.34], [8.73, 1.94, 9.01], [0.74, 0.07, 5.71], [10.44, 10.42, 1.72], [6.77, 1.94, 6.76], [7.3, 10.51, 4.27], [1.34, 5.47, 10.13], [9.21, 4.63, 5.22], [4.72, 8.97, 2.61], [5.55, 3.71, 1.17], [9.93, 7.11, 1.2], [9.25, 4.44, 1.89], [4.1, 6.03, 0.19]]}}, "density": {"method": "The volume that VASP's r²SCAN+rVV10 gave after the learned potential's quench.", "known_error": "It was 4% from the measured density (root mean square) in 45 oxide glasses and dense films.", "g_per_cm3": 5.48}, "thermal_conductivity": {"method": "Calculated by the harmonic theory of Allen and Feldman, in r²SCAN+rVV10 without spin, by our plane-wave PAW DFT code. That relaxed the cell's atoms again at its volume, to 0.003 eV/Å, and found its force constants by perturbation theory, at 500 eV and Γ. They were interpolated to 4×4×4 wavevectors, with the long-ranged forces of the Born charges. A mode's diffusivity sums its couplings to the others by the heat flux, and we gave that sum's delta function a Gaussian's standard deviation of 0.99 meV, which is four spacings of the lower half of the modes. The modes have Bose–Einstein statistics, and the structure is frozen at every temperature. Anharmonicity, the long free paths of sound waves, any electrons' heat and a film's interfaces are left out.", "known_error": "It usually reads low, and it failed its check on films. For about 55 bulk oxide glasses at room temperature, it gave a median 0.8 of the measured value, and 0.65 to 1.1 for eight in ten. About a quarter of those were measured as diffusivities, which we multiplied by our own heat capacities. For 19 oxide and nitride films the median was 0.8 too, but that range was 0.5 to 1.6, and it predicted the changes between one laboratory's films no better than assuming none. In–Zn and In–Ga–Zn oxides read 0.45 to 0.75, and no oxide of Hf or Zr could be checked. Other temperatures are nearly unchecked, and the cold values can be much lower still, as Si₃N₄'s was at 100 K.", "at_300_k_w_per_m_k": 0.747, "along_x_y_and_z_at_300_k_w_per_m_k": [0.738, 0.717, 0.786], "by_temperature_w_per_m_k": {"100 K": 0.456, "150 K": 0.576, "200 K": 0.656, "250 K": 0.71, "300 K": 0.747, "400 K": 0.791, "500 K": 0.815, "600 K": 0.829}}, "dielectric_response": {"method": "Perturbation theory in r²SCAN+rVV10 by our DFT code, on a shifted 2×2×2 mesh, with the ions' part from the harmonic modes at Γ. One soft mode can dominate that part in a cell.", "known_error": "These weren't themselves checked against measurements. In 356 oxide cells both constants were a median 2% above those of a method in VASP, whose static constant erred by about 25% against measured oxides. That one was 1.6 to 1.8 times too high for five of nine films with much La or Zr, and only 0.4 to 0.6 of the four highest measured constants, those of Nb₂O₅, SrTa₂O₆, LaLuO₃ and a bismuth borate.", "electronic_dielectric_constant": 4.24, "static_dielectric_constant": 12.7, "mean_born_charges_e": {"In": 3.11, "Mg": 1.96, "O": -2.05, "Zn": 2.06}}, "notes_on_the_results": {"remarks": ["2 of the 6 melts showed Bragg peaks at first, and ended amorphous only when cooled again, faster."]}, "run_times": ["r²SCAN+rVV10 relaxation, perturbation theory with a field and Allen–Feldman sums in our DFT code (99 atoms): 413 s on 16 vCPUs (AMD EPYC)."]}